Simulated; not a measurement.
{"formula": "La3AuO6", "space_group": "P2/m", "property": "infrared spectrum", "method": {"name": "r²SCAN, from the harmonic vibrations at Γ and the Born charges", "program": "dft", "known_error": "In our tests of r²SCAN on 200 measured infrared and Raman lines of 41 crystals, half of the frequencies were within 1.6% and nine in ten within 7%, soft ones worst, but no intensity was compared with a measurement."}, "notes": ["By symmetry, the optical modes are 6Ag + 6Bg, seen in Raman spectra alone; and 6Au + 9Bu, seen in infrared spectra alone.", "Only a few kinds of bond are examined in naming a mode's motion, so it may also stretch others.", "The lines are at their harmonic, transverse frequencies. Stability away from Γ wasn't calculated. Intensities are areas, averaged over directions and for a mole of the formula as it's written. A relative one has the largest as 100, and is null where symmetry forbids the line. Brackets give the direction of the field that is absorbed. Only the main shares of the kinetic energy are given.", "The values leave out spin–orbit coupling.", "The remaining notes are on the crystal's structure and ground state.", "In our tests on compounds of Rh, Ir, Pd, Pt or Au with oxygen or a halogen, the gap in r²SCAN was typically 30 to 50% narrower than HSE06's, which may itself be too wide."], "caution": "Some of these results are doubtful; see the notes after them.", "values": {"infrared_active_lines": 15, "strongest_line_cm-1": 260, "its_intensity_km_per_mol": 1401, "total_intensity_km_per_mol": 8128, "highest_polar_longitudinal_frequency_cm-1": 660, "lines": [{"frequency_cm-1": 50, "symmetry": "Bg", "relative_intensity": null, "raman_active": true, "kinetic_energy": "O 50%, La 50%"}, {"frequency_cm-1": 98, "symmetry": "Bu (⊥ b)", "relative_intensity": 13, "raman_active": false, "kinetic_energy": "Au 54%, La 42%"}, {"frequency_cm-1": 109, "symmetry": "Bu (⊥ b)", "relative_intensity": 7, "raman_active": false, "kinetic_energy": "La 74%, Au 22%"}, {"frequency_cm-1": 113, "symmetry": "Ag", "relative_intensity": null, "raman_active": true, "kinetic_energy": "La 96%"}, {"frequency_cm-1": 114, "symmetry": "Au (∥ b)", "relative_intensity": 14, "raman_active": false, "kinetic_energy": "Au 44%, La 38%, O 18%", "motion": "shifts AuO₄ groups"}, {"frequency_cm-1": 118, "symmetry": "Bu (⊥ b)", "relative_intensity": 7, "raman_active": false, "kinetic_energy": "La 92%"}, {"frequency_cm-1": 129, "symmetry": "Bu (⊥ b)", "relative_intensity": 10, "raman_active": false, "kinetic_energy": "La 61%, Au 33%"}, {"frequency_cm-1": 168, "symmetry": "Bg", "relative_intensity": null, "raman_active": true, "kinetic_energy": "O 52%, La 48%"}, {"frequency_cm-1": 190, "symmetry": "Ag", "relative_intensity": null, "raman_active": true, "kinetic_energy": "La 89%"}, {"frequency_cm-1": 194, "symmetry": "Au (∥ b)", "relative_intensity": 0, "raman_active": false, "kinetic_energy": "La 86%"}, {"frequency_cm-1": 234, "symmetry": "Bg", "relative_intensity": null, "raman_active": true, "kinetic_energy": "O 98%", "motion": "turns AuO₄ groups"}, {"frequency_cm-1": 260, "symmetry": "Bu (⊥ b)", "relative_intensity": 100, "raman_active": false, "kinetic_energy": "O 84%", "motion": "stretches La–O"}, {"frequency_cm-1": 277, "symmetry": "Au (∥ b)", "relative_intensity": 92, "raman_active": false, "kinetic_energy": "O 84%", "motion": "stretches La–O"}, {"frequency_cm-1": 287, "symmetry": "Au (∥ b)", "relative_intensity": 14, "raman_active": false, "kinetic_energy": "O 91%", "motion": "bends AuO₄ groups"}, {"frequency_cm-1": 297, "symmetry": "Bu (⊥ b)", "relative_intensity": 55, "raman_active": false, "kinetic_energy": "O 91%", "motion": "stretches La–O"}, {"frequency_cm-1": 302, "symmetry": "Ag", "relative_intensity": null, "raman_active": true, "kinetic_energy": "O 88%", "motion": "turns AuO₄ groups"}, {"frequency_cm-1": 319, "symmetry": "Bg", "relative_intensity": null, "raman_active": true, "kinetic_energy": "O 100%", "motion": "stretches La–O"}, {"frequency_cm-1": 352, "symmetry": "Au (∥ b)", "relative_intensity": 22, "raman_active": false, "kinetic_energy": "O 97%", "motion": "bends AuO₄ groups"}, {"frequency_cm-1": 358, "symmetry": "Ag", "relative_intensity": null, "raman_active": true, "kinetic_energy": "O 99%", "motion": "bends AuO₄ groups"}, {"frequency_cm-1": 358, "symmetry": "Bu (⊥ b)", "relative_intensity": 23, "raman_active": false, "kinetic_energy": "O 94%", "motion": "bends AuO₄ groups"}, {"frequency_cm-1": 365, "symmetry": "Bg", "relative_intensity": null, "raman_active": true, "kinetic_energy": "O 100%", "motion": "stretches La–O"}, {"frequency_cm-1": 437, "symmetry": "Bu (⊥ b)", "relative_intensity": 99, "raman_active": false, "kinetic_energy": "O 95%", "motion": "stretches La–O"}, {"frequency_cm-1": 527, "symmetry": "Ag", "relative_intensity": null, "raman_active": true, "kinetic_energy": "O 98%", "motion": "stretches La–O"}, {"frequency_cm-1": 531, "symmetry": "Au (∥ b)", "relative_intensity": 94, "raman_active": false, "kinetic_energy": "O 87%", "motion": "stretches Au–O antisymmetrically"}, {"frequency_cm-1": 565, "symmetry": "Bg", "relative_intensity": null, "raman_active": true, "kinetic_energy": "O 100%", "motion": "stretches Au–O antisymmetrically"}, {"frequency_cm-1": 614, "symmetry": "Bu (⊥ b)", "relative_intensity": 30, "raman_active": false, "kinetic_energy": "O 92%", "motion": "stretches Au–O antisymmetrically"}, {"frequency_cm-1": 629, "symmetry": "Ag", "relative_intensity": null, "raman_active": true, "kinetic_energy": "O 100%", "motion": "stretches Au–O symmetrically"}]}, "structure": {"cell": {"a": 3.993, "b": 5.75, "c": 6.978, "beta": 104.17}, "sites": [["La", "1a", 0, 0, 0], ["La", "2n", 0.3859, 0.5, 0.726], ["Au", "1c", 0, 0, 0.5], ["O", "2j", 0.5, 0.2536, 0], ["O", "4o", 0.1378, 0.2494, 0.3335]], "relaxed_in": "r²SCAN", "starting_structure": "a calculated one, made by putting other elements into a structure from the Materials Project or the Crystallography Open Database and relaxing it with the learned potential PET-OMat"}, "ground_state": {"method": "r²SCAN", "program": "dft", "energy_above_hull_meV_per_atom": 0, "magnetic_order": "none"}, "notes_on_the_results": {"notes": ["The second strongest line, at 437 cm⁻¹, is 99% as strong as the strongest, so a small error could make them change places.", "The Born charges, as means over directions and each element's atoms, are 4.28 for La, 1.75 for Au and −2.43 for O. A line's dipole needn't follow from the mean Born charges, since their principal values run from −0.01 to 2.84 for Au and from −3.16 to −1.73 for O.", "The remaining notes are on the crystal's structure and ground state.", "The crystal's relaxation began in space group P-1 with 10 atoms in the primitive cell, and ended within 0.03 Å of the higher symmetry of space group P2/m."]}, "run_times": {"this_property": ["r²SCAN DFPT Γ-point phonons, permittivity and Born charges with their ground state (10 atoms, 90 k-points, further k-points of its own for the field's response): 25 s on 16 vCPUs (AMD EPYC)."]}}